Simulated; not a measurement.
{"formula": "Cs3CoCl5", "space_group": "I4/mcm", "property": "infrared spectrum", "method": {"name": "r²SCAN+U+rVV10 (U = 2.3 eV on Co), from the harmonic vibrations at Γ and the Born charges, with those charges from Berry phases, and with the electronic permittivity in HSE06", "program": "dft", "known_error": "In our tests of r²SCAN on 200 measured infrared and Raman lines of 41 crystals, half of the frequencies were within 1.6% and nine in ten within 7%, soft ones worst, but no intensity was compared with a measurement; none of those tests was on a magnet."}, "notes": ["By symmetry, the optical modes are 3A1g + 2B1g + 4B2g + 6Eg, seen in Raman spectra alone; 5A2u + 8Eu, seen in infrared spectra alone; and 2A1u + 3A2g + 3B1u + B2u, seen in neither.", "Only a few kinds of bond are examined in naming a mode's motion, so it may also stretch others.", "The lines are at their harmonic, transverse frequencies. Stability away from Γ wasn't calculated. Intensities are areas, averaged over directions and for a mole of the formula as it's written. A relative one has the largest as 100, and is null where symmetry forbids the line. Brackets give the direction of the field that is absorbed. Only the main shares of the kinetic energy are given.", "The remaining notes are on the crystal's structure and ground state.", "In our tests on five chlorides and bromides, the gap in r²SCAN with a U was up to 1.5 eV too narrow.", "r²SCAN+U+rVV10 can choose the wrong magnetic order, or give one to a crystal that really has none."], "caution": "Some of these results are doubtful; see the notes after them.", "structure": {"cell": {"a": 9.081, "c": 14.465}, "sites": [["Cs", "4a", 0, 0, 0.25], ["Cs", "8h", 0.1609, 0.6609, 0], ["Co", "4b", 0, 0.5, 0.25], ["Cl", "4c", 0, 0, 0], ["Cl", "16l", 0.1429, 0.6429, 0.3423]], "relaxed_in": "r²SCAN+U+rVV10 (U = 2.3 eV on Co)", "starting_structure": "a measured one from the Crystallography Open Database"}, "values": {"infrared_active_lines": 13, "strongest_line_cm-1": 313, "its_intensity_km_per_mol": 250, "total_intensity_km_per_mol": 815, "highest_polar_longitudinal_frequency_cm-1": 332, "lines": [{"frequency_cm-1": 28, "symmetry": "Eg", "relative_intensity": null, "raman_active": true, "kinetic_energy": "Cs 53%, Cl 31%, Co 16%"}, {"frequency_cm-1": 44, "symmetry": "Eu (⊥ c)", "relative_intensity": 0, "raman_active": false, "kinetic_energy": "Cs 62%, Cl 35%"}, {"frequency_cm-1": 45, "symmetry": "Eg", "relative_intensity": null, "raman_active": true, "kinetic_energy": "Cs 97%"}, {"frequency_cm-1": 47, "symmetry": "A2g", "relative_intensity": null, "raman_active": false, "kinetic_energy": "Cs 100%"}, {"frequency_cm-1": 48, "symmetry": "Eu (⊥ c)", "relative_intensity": 4, "raman_active": false, "kinetic_energy": "Cs 96%"}, {"frequency_cm-1": 50, "symmetry": "A2u (∥ c)", "relative_intensity": 0, "raman_active": false, "kinetic_energy": "Cs 85%"}, {"frequency_cm-1": 51, "symmetry": "B2g", "relative_intensity": null, "raman_active": true, "kinetic_energy": "Cs 52%, Cl 29%, Co 18%"}, {"frequency_cm-1": 51, "symmetry": "B1u", "relative_intensity": null, "raman_active": false, "kinetic_energy": "Cs 90%"}, {"frequency_cm-1": 58, "symmetry": "B1g", "relative_intensity": null, "raman_active": true, "kinetic_energy": "Cs 97%"}, {"frequency_cm-1": 65, "symmetry": "A2g", "relative_intensity": null, "raman_active": false, "kinetic_energy": "Cl 83%, Cs 17%", "motion": "turns CoCl₄ groups"}, {"frequency_cm-1": 67, "symmetry": "A1g", "relative_intensity": null, "raman_active": true, "kinetic_energy": "Cs 98%"}, {"frequency_cm-1": 69, "symmetry": "B2u", "relative_intensity": null, "raman_active": false, "kinetic_energy": "Cl 100%", "motion": "turns CoCl₄ groups"}, {"frequency_cm-1": 73, "symmetry": "Eu (⊥ c)", "relative_intensity": 5, "raman_active": false, "kinetic_energy": "Cl 75%, Cs 16%"}, {"frequency_cm-1": 79, "symmetry": "A2g", "relative_intensity": null, "raman_active": false, "kinetic_energy": "Cs 83%, Cl 17%"}, {"frequency_cm-1": 81, "symmetry": "A1u", "relative_intensity": null, "raman_active": false, "kinetic_energy": "Cl 100%"}, {"frequency_cm-1": 82, "symmetry": "Eg", "relative_intensity": null, "raman_active": true, "kinetic_energy": "Cs 48%, Cl 39%"}, {"frequency_cm-1": 82, "symmetry": "A2u (∥ c)", "relative_intensity": 23, "raman_active": false, "kinetic_energy": "Cl 91%"}, {"frequency_cm-1": 83, "symmetry": "Eu (⊥ c)", "relative_intensity": 36, "raman_active": false, "kinetic_energy": "Cs 46%, Cl 43%"}, {"frequency_cm-1": 88, "symmetry": "Eg", "relative_intensity": null, "raman_active": true, "kinetic_energy": "Cl 90%", "motion": "turns CoCl₄ groups"}, {"frequency_cm-1": 91, "symmetry": "A2u (∥ c)", "relative_intensity": 23, "raman_active": false, "kinetic_energy": "Cl 45%, Cs 42%", "motion": "shifts CoCl₄ groups"}, {"frequency_cm-1": 99, "symmetry": "B1g", "relative_intensity": null, "raman_active": true, "kinetic_energy": "Cl 97%", "motion": "bends CoCl₄ groups"}, {"frequency_cm-1": 100, "symmetry": "B2g", "relative_intensity": null, "raman_active": true, "kinetic_energy": "Cs 48%, Cl 34%, Co 18%"}, {"frequency_cm-1": 106, "symmetry": "B1u", "relative_intensity": null, "raman_active": false, "kinetic_energy": "Cl 90%", "motion": "bends CoCl₄ groups"}, {"frequency_cm-1": 115, "symmetry": "A1u", "relative_intensity": null, "raman_active": false, "kinetic_energy": "Cl 100%", "motion": "bends CoCl₄ groups"}, {"frequency_cm-1": 122, "symmetry": "Eu (⊥ c)", "relative_intensity": 14, "raman_active": false, "kinetic_energy": "Cl 85%", "motion": "bends CoCl₄ groups"}, {"frequency_cm-1": 127, "symmetry": "A1g", "relative_intensity": null, "raman_active": true, "kinetic_energy": "Cl 98%", "motion": "bends CoCl₄ groups"}, {"frequency_cm-1": 128, "symmetry": "Eu (⊥ c)", "relative_intensity": 53, "raman_active": false, "kinetic_energy": "Cl 83%, Cs 16%"}, {"frequency_cm-1": 130, "symmetry": "A2u (∥ c)", "relative_intensity": 8, "raman_active": false, "kinetic_energy": "Cl 69%, Co 30%", "motion": "bends CoCl₄ groups"}, {"frequency_cm-1": 130, "symmetry": "Eg", "relative_intensity": null, "raman_active": true, "kinetic_energy": "Cl 80%, Co 19%", "motion": "bends CoCl₄ groups"}, {"frequency_cm-1": 137, "symmetry": "Eu (⊥ c)", "relative_intensity": 0, "raman_active": false, "kinetic_energy": "Cl 88%"}, {"frequency_cm-1": 143, "symmetry": "B2g", "relative_intensity": null, "raman_active": true, "kinetic_energy": "Cl 78%, Co 22%", "motion": "bends CoCl₄ groups"}, {"frequency_cm-1": 287, "symmetry": "A1g", "relative_intensity": null, "raman_active": true, "kinetic_energy": "Cl 100%", "motion": "stretches Co–Cl symmetrically"}, {"frequency_cm-1": 288, "symmetry": "B1u", "relative_intensity": null, "raman_active": false, "kinetic_energy": "Cl 100%", "motion": "stretches Co–Cl symmetrically"}, {"frequency_cm-1": 313, "symmetry": "Eu (⊥ c)", "relative_intensity": 100, "raman_active": false, "kinetic_energy": "Cl 61%, Co 39%", "motion": "stretches Co–Cl antisymmetrically"}, {"frequency_cm-1": 314, "symmetry": "Eg", "relative_intensity": null, "raman_active": true, "kinetic_energy": "Cl 59%, Co 41%", "motion": "stretches Co–Cl antisymmetrically"}, {"frequency_cm-1": 317, "symmetry": "A2u (∥ c)", "relative_intensity": 58, "raman_active": false, "kinetic_energy": "Cl 58%, Co 42%", "motion": "stretches Co–Cl antisymmetrically"}, {"frequency_cm-1": 318, "symmetry": "B2g", "relative_intensity": null, "raman_active": true, "kinetic_energy": "Cl 58%, Co 42%", "motion": "stretches Co–Cl antisymmetrically"}]}, "ground_state": {"method": "r²SCAN+U+rVV10", "program": "dft", "energy_above_hull_meV_per_atom": 0, "magnetic_order": "ferromagnetic", "kind_of_order_is_decided_in_this_method": false}, "notes_on_the_results": {"notes": ["Those differ slightly, which adds to the error of any difference between the runs, and can by itself fail a check.", "The field's k-mesh was a little too coarse. So HSE06's response is corrected by half of the change that PBEsol+U shows from that mesh to a converged one, since HSE06's electronic permittivity changed by about that share in our tests. Uncorrected, the mean electronic permittivity is 2.62. In our tests HSE06's electronic permittivity was 5% below the measured one in MnO, and 7 to 25% below PBEsol+U's in four oxides.", "The Born charges, as means over directions and each element's atoms, are 1.30 for Cs, 1.71 for Co and −1.12 for Cl. A line's dipole needn't follow from the mean Born charges, since their principal values run from −1.55 to −0.84 for Cl.", "The remaining notes are on the crystal's structure and ground state.", "The magnetic order is undecided, since the lowest states are too close to rank with confidence.", "The gap depends on the order: in r²SCAN+U+rVV10 and on the same k-points, another state, with opposed spins and no net moment, has a gap that is 0.09 eV wider."]}, "run_times": {"this_property": ["r²SCAN+U+rVV10 finite-difference Γ-point phonons with their ground state (18 atoms, 16 k-points, spin-polarised): 2.5 min on 16 vCPUs (AMD EPYC).", "r²SCAN+U+rVV10 single point with Berry-phase polarisation (18 atoms, 3×3×3 k-mesh, spin-polarised): 29 s on 4 vCPUs (AMD EPYC).", "r²SCAN+U+rVV10 single point with Berry-phase polarisation, 13 runs (18 atoms, 3×3×3 k-mesh, spin-polarised): 10 to 25 s each on 16 vCPUs (AMD EPYC), summing to 3.7 min.", "HSE06 single point (18 atoms, 9 k-points, spin-polarised): 2.3 min on 16 vCPUs (AMD EPYC).", "HSE06 DFPT permittivity and Born charges with their ground state (18 atoms, 9 k-points, spin-polarised): 18 min on 32 vCPUs (AMD EPYC).", "PBEsol+U single point, 5 runs (18 atoms, spin-polarised): from 10 s (2×2×2 k-mesh, light settings) to 28 s (75 k-points) on 4 vCPUs (AMD EPYC), summing to 80 s.", "PBEsol+U search for the lowest filling of the orbitals, 2 runs (18 atoms, 9 k-points, spin-polarised, light settings): 15 to 47 s each on 4 vCPUs (AMD EPYC).", "PBEsol+U single point with band energies, 3 runs (18 atoms, 75 k-points, spin-polarised): from 17 s (bands at 19 k-points) to 22 s (bands at 37 k-points) on 16 vCPUs (AMD EPYC), summing to 57 s.", "PBEsol+U DFPT permittivity and Born charges with their ground state (18 atoms, 9 k-points, spin-polarised): 55 s on 16 vCPUs (AMD EPYC).", "PBEsol+U DFPT permittivity and Born charges with their ground state (18 atoms, 3×3×3 k-mesh, further k-points of its own for the field's response, spin-polarised): 66 s on 16 vCPUs (AMD EPYC).", "Together these used 13 vCPU-hours."]}}